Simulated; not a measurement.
{"formula": "Sr2In2O5", "space_group": "C2/m", "property": "point defect", "of": {"defect": "interstitial Sr"}, "method": {"name": "r²SCAN supercell at one k-point, searched from several starting structures in PBEsol, corrected for its size, and set against HSE06's band edges", "program": "VASP 6.6.1, with our DFT code for the band edges and the permittivity, and pydefect 0.10.1 for the correction"}, "notes": ["Charges from +2 to 0 were calculated, in a supercell of 72 atoms whose images lie 10.6 Å apart. There, at one mean-value k-point, away from Γ, VASP relaxed six defect structures with PBEsol, and then, with r²SCAN, the best at each charge that the defect held. A relaxation stops, often at its first step in the second functional, once it is predicted to gain under 4 meV more in the first or 8 meV in the second, and that gain is counted. One that runs out of steps may have up to 50 meV left. The size correction (after Kumagai and Oba) uses a static permittivity of 10.8 to 18.6 by axis.", "Only its likeliest places were calculated, so a lower one may have been missed. Only the nearest neighbours are listed, so longer bonds may be left out. HSE06 often makes so wide a gap too narrow, by a few tenths of an eV or, in the widest, by over 2 eV, so levels may lie further from one edge or both than is given, and one just inside the true gap may be missed. The edges' error also passes into the formation energies of charged states, and of those with a shallow or localised carrier.", "The remaining notes are on the crystal's structure and ground state.", "The gap of an oxide of Zn, Cd, In or tetravalent Sn in r²SCAN is often half the real one."], "caution": "Some of these results are doubtful; see the notes after them.", "structure": {"cell": {"a": 11.621, "b": 4.124, "c": 6.694, "beta": 123.84}, "sites": [["Sr", "4i", 0.3756, 0, 0.7252], ["In", "4i", 0.1117, 0, 0.8079], ["O", "2a", 0, 0, 0], ["O", "4i", 0.122, 0, 0.4998], ["O", "4i", 0.3497, 0, 0.0836]], "relaxed_in": "r²SCAN", "starting_structure": "a calculated one from the Alexandria database"}, "values": {"host_band_gap_eV": 3.03, "stable_charges": [2, 1], "further_charges_may_be_stable": true, "transition_levels": [{"charges": "+2/+1", "above_valence_band_eV": null, "below_conduction_band_eV": null}], "formation_energy_with_fermi_level_at_valence_band_top_eV": {"+2": -1.35, "+1": null}, "formation_energy_with_fermi_level_in_mid_gap_eV": 1.68, "growth_for_these_energies": {"favours_the_defect": "most", "chemical_potentials_from_elements_at_0_K_eV": {"Sr": -2.7}, "in_equilibrium_with": ["the phases into which the crystal would decompose, in its place", "elemental In", "solid SrO from the Materials Project", "solid SrIn₂O₄ from the Materials Project"]}, "opposite_growth": {"chemical_potentials_from_elements_at_0_K_eV": {"Sr": -4.85}, "in_equilibrium_with": ["the phases into which the crystal would decompose, in its place", "O₂ gas at 1000 K and 1 bar", "solid SrO from the Materials Project"], "adds_to_formation_energy_eV": 2.15}, "unpaired_electrons": {"+2": 0, "+1": 1}}, "ground_state": {"method": "r²SCAN", "program": "our DFT code", "energy_above_hull_meV_per_atom": 87, "magnetic_order": "none"}, "notes_on_the_results": {"notes": ["Aligned by the mean electrostatic potential, HSE06's valence-band top lies 0.64 eV below r²SCAN's, and its conduction-band bottom 0.17 eV above r²SCAN's, whose gap is 2.22 eV with the supercell's settings. Unless it is said below, a deep level stays put while those edges move, so its depth changes by that edge's shift.", "It isn't known whether the defect can turn negative.", "At a charge of +2, it has 7 O at 2.40 to 2.59 Å, 1 In at 2.86 Å and 2 Sr at 2.91 Å. At a charge of +1 the defect has the localised electron. 30% of its orbital is on one In, with 30% in all on four O nearby. The In's 5 bonds to O, of 2.02 to 2.59 Å, lengthen by between 0.02 and 0.28 Å.", "These energies put the crystal 87 meV per atom above its competing phases of other formulas, so it is taken as level with them, which narrows the chemical potentials' range or fixes them. From its element at 0 K, whatever else that would form, it costs 2.70 eV less.", "These further numbers aren't settled. The distortion that traps the electron costs 0.90 eV, so that its light would peak at 2.04 eV.", "At a charge of +1 the electron is loosely trapped. In our tests such ones came out up to 1.1 eV deeper than in HSE06, so that charge's energy and levels aren't settled. Whether a charge more negative than +1 is stable isn't known, since that turns on an energy that this method can't give.", "These numbers aren't settled, and are only for information. With the Fermi level at the valence-band top, the formation energy came out at 1.59 eV at a charge of +1 and 4.60 eV or less at 0. A bound isn't a run's energy, but that of the next charge with a weakly bound carrier added. A localised carrier's energy is from an orbital of the distorted cell without it, and moves with its band edge from r²SCAN to HSE06. Counted from the valence-band top, the runs put the level (+2/+1) at 2.94 eV.", "O₂ is taken as no richer than at 1000 K and 1 bar, and all else is at 0 K. With the Fermi level less than 0.68 eV above the valence-band top its energy is below zero, so it would form until it had pushed the Fermi level back. No growth is in equilibrium with so unstable a crystal. Its own atoms' chemical potentials are on average 0.09 eV higher than those that are used, and one element's may be many times that, which would shift the formation energies, but not the levels.", "The remaining notes are on the crystal's structure and ground state.", "Another structure of this formula, a measured one (COD 2002271) in space group Ima2, lies 41 meV per atom below the crystal."], "on_the_method": {"known_error": "This sort of defect wasn't checked systematically, but donors' levels deeper than 0.1 eV were 0.4 eV from measured ones on average, and anion vacancies' 0.6 eV; formation energies were 0.5 eV off for Schottky and Frenkel pairs, nearly all in halides, and a like calculation of neutral oxygen vacancies was 0.8 eV off."}}, "run_times": {"this_property": ["Our DFT code, r²SCAN single point (9 atoms, 72 k-points): 4 s on 4 vCPUs (AMD EPYC).", "Our DFT code, HSE06 single point with band energies (9 atoms, 72 k-points, bands at 3 k-points): 80 s on 16 vCPUs (Intel Xeon).", "Our DFT code, r²SCAN single point with band energies (9 atoms, 135 k-points, bands at 4 k-points): 4 s on 4 vCPUs (AMD EPYC).", "Our DFT code, r²SCAN DFPT Γ-point phonons, permittivity and Born charges with their ground state (9 atoms, 120 k-points, further k-points of its own for the field's response): 32 s on 16 vCPUs (AMD EPYC).", "pydefect, finite-size charge corrections, 9 runs: 2 to 3 s each on 4 vCPUs (AMD EPYC), summing to 20 s.", "Its runs, timed or not, include those on the perfect crystal, and any on an element, but not those behind its hull of competing phases."]}}